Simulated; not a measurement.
{"formula": "Li4Fe3Sb(PO4)4", "space_group": "P1", "property": "electric field gradients and quadrupole couplings", "method": {"name": "r²SCAN+U (U = 2.5 eV on Fe)", "program": "dft", "known_error": "In our tests on 74 crystals, none a known magnet or with a U, 83 quadrupole couplings lay typically 10% from the measured ones, but small ones can be far off, and in four salts with nearly degenerate d orbitals Fe's Mössbauer splittings were mostly 1.6 to 3 times too large."}, "notes": ["The gradients are for atoms at rest. Vzz is the tensor's principal value of largest size. A coupling is the size of eQVzz/h, for the isotope's tabulated quadrupole moment Q (Stone, IAEA, INDC(NDS)-0833, 2021). A site's number counts its element's sites in the structure's order.", "Spin–orbit coupling is left out, which can move the gradients at and beside Sb. In our tests it moved some heavy elements' by next to nothing, and Bi's in Bi₂Se₃ by over half.", "The gradients are those of the magnetic state, whose order, uneven filling of the orbitals or slight distortion can give a site a gradient or an asymmetry that the structure's symmetry forbids. Where it makes a site's atoms differ, the largest is given. An NQR line leaves out the hyperfine field of that order, which would split it.", "The remaining notes are on the crystal's structure and ground state.", "In our tests on oxides, the gap in r²SCAN with a U missed measured ones by 0.5 eV on average, and was about as often too wide as too narrow.", "r²SCAN+U can choose the wrong magnetic order, or give one to a crystal that really has none.", "With a U, an order of the d orbitals can distort a crystal far more than it really does."], "caution": "Some of these results are doubtful; see the notes after them.", "structure": {"cell": {"a": 4.755, "b": 6.023, "c": 11.131, "alpha": 98, "beta": 97.66, "gamma": 90.25}, "sites": [["Li", "1a", 0, 0, 0], ["Li", "1a", 0.0061, 0.5237, 0.021], ["Li", "1a", 0.6527, 0.6378, 0.4876], ["Li", "1a", 0.6708, 0.1182, 0.4692], ["Fe", "1a", 0.1172, 0.3277, 0.2752], ["Fe", "1a", 0.2044, 0.9336, 0.681], ["Fe", "1a", 0.5942, 0.8121, 0.2131], ["Sb", "1a", 0.5817, 0.3042, 0.7744], ["P", "1a", 0.068, 0.4095, 0.5722], ["P", "1a", 0.206, 0.858, 0.391], ["P", "1a", 0.4059, 0.7397, 0.9257], ["P", "1a", 0.6181, 0.2836, 0.1014], ["O", "1a", 0.2537, 0.9195, 0.8561], ["O", "1a", 0.2907, 0.5036, 0.8555], ["O", "1a", 0.2948, 0.7673, 0.051], ["O", "1a", 0.2985, 0.2848, 0.1008], ["O", "1a", 0.3179, 0.6377, 0.3254], ["O", "1a", 0.3213, 0.0451, 0.3261], ["O", "1a", 0.3721, 0.8913, 0.5222], ["O", "1a", 0.3968, 0.4089, 0.5875], ["O", "1a", 0.7165, 0.2487, 0.973], ["O", "1a", 0.7255, 0.7468, 0.9375], ["O", "1a", 0.7665, 0.0994, 0.1705], ["O", "1a", 0.7696, 0.5056, 0.1682], ["O", "1a", 0.8855, 0.8586, 0.389], ["O", "1a", 0.9256, 0.3717, 0.4374], ["O", "1a", 0.9607, 0.6341, 0.6295], ["O", "1a", 0.9623, 0.2042, 0.6269]], "relaxed_in": "r²SCAN+U (U = 2.5 eV on Fe)", "starting_structure": "a calculated one from the Alexandria database"}, "values": {"sites": {"Li1": {"Vzz_1e21_V_per_m2": 0.12, "asymmetry": 0.37, "isotope": "7Li", "quadrupole_coupling_size_MHz": 0.116, "highest_NQR_line_MHz": 0.059}, "Li2": {"Vzz_1e21_V_per_m2": 0.139, "asymmetry": 0.27, "isotope": "7Li", "quadrupole_coupling_size_MHz": 0.134, "highest_NQR_line_MHz": 0.068}, "Li3": {"Vzz_1e21_V_per_m2": 0.085, "asymmetry": 0.37, "isotope": "7Li", "quadrupole_coupling_size_MHz": 0.082, "highest_NQR_line_MHz": 0.042}, "Li4": {"Vzz_1e21_V_per_m2": -0.045, "asymmetry": 0.95, "isotope": "7Li", "quadrupole_coupling_size_MHz": 0.043, "highest_NQR_line_MHz": 0.025}, "Fe1": {"Vzz_1e21_V_per_m2": 17.7, "asymmetry": 0.33}, "Fe2": {"Vzz_1e21_V_per_m2": 10.2, "asymmetry": 0.86}, "Fe3": {"Vzz_1e21_V_per_m2": 16.6, "asymmetry": 0.45}, "Sb": {"Vzz_1e21_V_per_m2": -53.2, "asymmetry": 0.54, "Vzz_axis": "at 87° to its shortest bond (to O)", "isotope": "121Sb", "quadrupole_coupling_size_MHz": 698, "highest_NQR_line_MHz": 199}, "P1": {"Vzz_1e21_V_per_m2": 1.69, "asymmetry": 0.63}, "P2": {"Vzz_1e21_V_per_m2": -1.65, "asymmetry": 0.05}, "P3": {"Vzz_1e21_V_per_m2": -2.84, "asymmetry": 0.92}, "P4": {"Vzz_1e21_V_per_m2": -2.15, "asymmetry": 0.15}, "O1": {"Vzz_1e21_V_per_m2": 9.23, "asymmetry": 0.57, "isotope": "17O", "quadrupole_coupling_size_MHz": 5.72, "highest_NQR_line_MHz": 1.62}, "O2": {"Vzz_1e21_V_per_m2": 9.8, "asymmetry": 0.8, "isotope": "17O", "quadrupole_coupling_size_MHz": 6.07, "highest_NQR_line_MHz": 1.66}, "O3": {"Vzz_1e21_V_per_m2": 8.48, "asymmetry": 0.22, "isotope": "17O", "quadrupole_coupling_size_MHz": 5.25, "highest_NQR_line_MHz": 1.56}, "O4": {"Vzz_1e21_V_per_m2": 8.54, "asymmetry": 0.25, "isotope": "17O", "quadrupole_coupling_size_MHz": 5.28, "highest_NQR_line_MHz": 1.57}, "O5": {"Vzz_1e21_V_per_m2": 8.27, "asymmetry": 0.4, "isotope": "17O", "quadrupole_coupling_size_MHz": 5.12, "highest_NQR_line_MHz": 1.49}, "O6": {"Vzz_1e21_V_per_m2": 8.19, "asymmetry": 0.42, "isotope": "17O", "quadrupole_coupling_size_MHz": 5.07, "highest_NQR_line_MHz": 1.47}, "O7": {"Vzz_1e21_V_per_m2": 8.84, "asymmetry": 0.37, "isotope": "17O", "quadrupole_coupling_size_MHz": 5.47, "highest_NQR_line_MHz": 1.6}, "O8": {"Vzz_1e21_V_per_m2": 7.85, "asymmetry": 0.94, "isotope": "17O", "quadrupole_coupling_size_MHz": 4.86, "highest_NQR_line_MHz": 1.3}, "O9": {"Vzz_1e21_V_per_m2": 9.92, "asymmetry": 0.19, "isotope": "17O", "quadrupole_coupling_size_MHz": 6.14, "highest_NQR_line_MHz": 1.83}, "O10": {"Vzz_1e21_V_per_m2": 7.95, "asymmetry": 0.06, "isotope": "17O", "quadrupole_coupling_size_MHz": 4.92, "highest_NQR_line_MHz": 1.47}, "O11": {"Vzz_1e21_V_per_m2": 8.23, "asymmetry": 0.55, "isotope": "17O", "quadrupole_coupling_size_MHz": 5.1, "highest_NQR_line_MHz": 1.45}, "O12": {"Vzz_1e21_V_per_m2": 8.19, "asymmetry": 0.52, "isotope": "17O", "quadrupole_coupling_size_MHz": 5.07, "highest_NQR_line_MHz": 1.45}, "O13": {"Vzz_1e21_V_per_m2": 8.62, "asymmetry": 0.27, "isotope": "17O", "quadrupole_coupling_size_MHz": 5.34, "highest_NQR_line_MHz": 1.58}, "O14": {"Vzz_1e21_V_per_m2": 8.32, "asymmetry": 0.51, "isotope": "17O", "quadrupole_coupling_size_MHz": 5.15, "highest_NQR_line_MHz": 1.48}, "O15": {"Vzz_1e21_V_per_m2": 9.11, "asymmetry": 0.27, "isotope": "17O", "quadrupole_coupling_size_MHz": 5.64, "highest_NQR_line_MHz": 1.67}, "O16": {"Vzz_1e21_V_per_m2": 8.84, "asymmetry": 0.32, "isotope": "17O", "quadrupole_coupling_size_MHz": 5.47, "highest_NQR_line_MHz": 1.61}}}, "ground_state": {"method": "r²SCAN+U", "program": "dft", "energy_above_hull_meV_per_atom": 73, "magnetic_order": "ferrimagnetic"}, "notes_on_the_results": {"notes": ["By Löwdin's projections, Sb's p orbital along the axis of Vzz holds 1.02 electrons, and the two across it 0.51 each on average. These counts move charge from anions to cations, so they compare only between sites with like neighbours, and to about 0.03 electron. In our tests such counts followed large changes of a gradient, but not always those of about 10%.", "Where the asymmetry is near 1, Vzz's sign and axis say little.", "The remaining notes are on the crystal's structure and ground state.", "The crystal's relaxation began in space group Pm with 28 atoms in the primitive cell, and didn't keep that symmetry.", "The electrons with a U may settle in several states, and this is the lowest that a search found in this cell."]}, "run_times": {"this_property": ["r²SCAN+U single point with electric field gradients (56 atoms, 63 k-points, spin-polarised): 6.5 min on 16 vCPUs (Intel Xeon).", "r²SCAN+U single point (56 atoms, 63 k-points, spin-polarised): 8.5 min on 16 vCPUs (Intel Xeon).", "Together these used 4.0 vCPU-hours."]}}